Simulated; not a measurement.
{"formula": "TmAuAl", "space_group": "Pnma", "property": "Mössbauer parameters", "of": {"nucleus": "197Au"}, "method": {"name": "r²SCAN", "program": "our DFT code", "known_error": "Those of linear gold(I) were 11 to 38% too small, and those of square-planar gold(III) up to 1.9 mm/s off, most of all where the measured one is near zero."}, "notes": ["Spin–orbit coupling is left out, which can move the gradients at and beside Au. In our tests it moved some heavy elements' by next to nothing, and Bi's in Bi₂Se₃ by over half.", "The line was fitted to shifts from −1.47 to +2.45 mm/s, so one outside that range may be further off.", "The remaining notes are on the crystal's structure and ground state.", "Tm is calculated as trivalent, with its 4f electrons held in the core, so their moment and levels are left out. Its PAW file is pslibrary's, regenerated with an added f projector that was set by agreement with VASP.", "The ground state's values with spin–orbit coupling are our DFT code's without it, plus the changes that VASP finds in r²SCAN, since our DFT code can't add it with our PAW files that hold 4f electrons in the core."], "values": {"sites": {"Au": {"isomer_shift_mm_per_s": null, "quadrupole_splitting_mm_per_s": 1.34, "Vzz_1e21_V_per_m2": 11.6, "asymmetry": 0.75, "Vzz_axis": "towards a neighbouring Al"}}}, "structure": {"cell": {"a": 7.068, "b": 4.395, "c": 7.716}, "sites": [["Tm", "4c", 0.0086, 0.25, 0.1975], ["Au", "4c", 0.2834, 0.25, 0.9044], ["Al", "4c", 0.1721, 0.25, 0.5775]], "relaxed_in": "r²SCAN", "starting_structure": "a calculated one from the Materials Project"}, "ground_state": {"method": "r²SCAN", "program": "our DFT code", "energy_above_hull_meV_per_atom": 5, "magnetic_order_without_4f_moments": "none"}, "notes_on_the_results": {"notes": ["The parameters are for atoms at rest. Velocities are for the γ ray of 77.3 keV. The splitting has the sign of eQVzz, for the ground level's tabulated quadrupole moment Q of +547 mb (Stone, IAEA, INDC(NDS)-0833, 2021).", "At Au the isomer shift comes out as +5.27 mm/s.", "By Löwdin's projections in our DFT code, Au's d orbitals hold 9.49 electrons, and dxy + dx²−y² − (dxz + dyz)/2 − dz² is −0.02, with z along the axis of Vzz. These counts move charge from anions to cations, so they compare only between sites with like neighbours, and to about 0.03 electron. A positive imbalance makes Vzz more positive, but uneven p orbitals, which aren't counted, often outweigh it.", "The isomer shift is against a source in Pt, from the density at the nucleus by a straight line that is fitted to the measured shifts of 12 sites. It misses those by nearly a fifth of their range, so the shift isn't given as a value. Any hyperfine field from the 4f moments of Tm is left out.", "The remaining notes are on the crystal's structure and ground state.", "The crystal lies 5 meV per atom above another structure of this formula, one built by analogy with a form of LuAuAl, in space group P-62m."]}, "run_times": {"this_property": ["Our DFT code, r²SCAN single point with electric field gradients (12 atoms, 792 k-points): 2.8 min on 4 vCPUs (Intel Xeon).", "Our DFT code, r²SCAN single point with electric field gradients on a coarser k-mesh as a check (12 atoms, 400 k-points): 44 s on 4 vCPUs (Intel Xeon).", "Our DFT code, r²SCAN single point (12 atoms, 400 k-points): 17 s on 16 vCPUs (AMD EPYC).", "Together these used 18 vCPU-minutes."]}}